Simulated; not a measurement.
{"formula": "K2CuNbS4", "space_group": "Fddd", "property": "the gap and the moments in a hybrid functional", "method": {"name": "a hybrid functional, starting from the crystal as relaxed in r²SCAN+rVV10", "program": "dft", "settings": {"hybrid": "r2SCAN0"}, "run_in": "r²SCAN0", "as_run": ["The DFT code calculated the crystal as relaxed in r²SCAN+rVV10, with no atom moved, in r²SCAN0, which has 25% exact exchange at every range, with the rest of exchange and correlation from r²SCAN."], "in_general": "Bands and any moments are made self-consistent in the hybrid from the ground state's magnetic order, with atoms held and without spin–orbit coupling. The less a crystal screens, the more exact exchange it needs. In our tests against 125 nonmagnetic solids' measured gaps, HSE06 was mostly nearer where PBE0 gave under 5 eV, which averaged 0.5 too wide. PBE0 was nearer above. Beyond 6.5 eV both fell short. The DFT code gives the levels and the moments, and our own scripts find the band edges among them."}, "notes": ["The DFT code calculated the crystal as relaxed in r²SCAN+rVV10, with no atom moved, in r²SCAN0, which has 25% exact exchange at every range, with the rest of exchange and correlation from r²SCAN."], "values": {"band_gap_by_r²SCAN0_in_eV": 3.89}, "structure": {"origin_choice": 2, "cell": {"a": 5.525, "b": 12.969, "c": 22.868}, "sites": [["K", "16g", 0.125, 0.125, 0.446], ["Cu", "8a", 0.125, 0.125, 0.125], ["Nb", "8b", 0.125, 0.125, 0.625], ["S", "32h", 0.1196, 0.2732, 0.9313]], "relaxed_in": "r²SCAN+rVV10", "starting_structure": "a measured one from the Crystallography Open Database"}, "notes_on_the_results": {"notes": ["Band gap (r²SCAN0): 3.89 eV, indirect, from a point near k = (0.47, 0, 0) to a point near k = (0, 0, 0.72). The least direct gap is 4.09 eV, at a point near k = (0.47, 0, 0). r²SCAN+rVV10's own gap is 2.20 eV, and its least direct gap is 2.41 eV. Here k is in the reciprocal axes of the conventional cell."]}, "run_times": {"this_calculation": ["r²SCAN0 single point with band energies (16 atoms, 30 k-points, bands at 5 k-points): 63 s on 16 vCPUs (Intel Xeon)."]}}